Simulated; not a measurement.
{"formula": "C5H13N3O5", "space_group": "P2_1", "property": "band gap under pressure", "method": {"name": "r²SCAN+rVV10, from cells of slightly less and more volume with the shape and atoms relaxed, at 0 K", "program": "dft", "known_error": "In our tests of r²SCAN on nine mostly stiff crystals without moments, the gap's dE/d ln V was on average 1.0 eV from the measured one and its dE/dP 7 meV per GPa, though a soft crystal's error per GPa can be many times that."}, "notes": ["Its molecules, chains or layers are only weakly bound to one another, so the modulus, and any slope per GPa, is rough.", "The remaining notes are on the crystal's structure and ground state.", "In a crystal of molecules, the gap in r²SCAN+rVV10 was typically 35 to 45% narrower than by G₀W₀ in our tests."], "structure": {"cell": {"a": 5.126, "b": 7.68, "c": 10.928, "beta": 99.82}, "sites": [["C", "2a", 0.0209, 0, 0.2566], ["C", "2a", 0.0637, 0.2208, 0.4937], ["C", "2a", 0.1396, 0.836, 0.2118], ["C", "2a", 0.145, 0.2835, 0.372], ["C", "2a", 0.2399, 0.1284, 0.304], ["H", "2a", -0.022, 0.3482, 0.3143], ["H", "2a", -0.0055, 0.0872, 0.8493], ["H", "2a", 0.0894, 0.4666, 0.6694], ["H", "2a", 0.1199, 0.5586, 0.8189], ["H", "2a", 0.1419, 0.1719, 0.7347], ["H", "2a", 0.2197, 0.859, 0.1272], ["H", "2a", 0.2222, 0.2417, 0.8819], ["H", "2a", 0.296, 0.7854, 0.2834], ["H", "2a", 0.33, 0.1753, 0.2266], ["H", "2a", 0.3105, 0.5224, 0.4425], ["H", "2a", 0.3973, 0.0633, 0.3679], ["H", "2a", 0.4232, 0.4493, 0.3166], ["H", "2a", 0.4702, 0.8517, 0.5489], ["O", "2a", 0.1314, 0.4105, 0.0658], ["O", "2a", 0.1814, 0.7049, 0.5058], ["O", "2a", 0.2463, 0.1835, 0.5811], ["O", "2a", 0.4797, 0.9746, 0.8303], ["O", "2a", 0.4856, 0.3234, 0.0002], ["N", "2a", 0.0668, 0.1996, 0.8149], ["N", "2a", 0.3661, 0.4107, 0.399], ["N", "2a", 0.379, 0.4034, 0.0779]], "relaxed_in": "r²SCAN+rVV10", "starting_structure": "a measured one from the Crystallography Open Database"}, "values": {"gap_slope_with_pressure_meV_per_GPa": 68.9, "gap_slope_with_log_volume_eV": -1.41, "least_direct_gap_slope_with_log_volume_eV": -1.36, "hydrostatic_bulk_modulus_GPa": 20.4}, "ground_state": {"method": "r²SCAN+rVV10", "program": "dft", "energy_above_hull_meV_per_atom": 259, "band_gap_eV": 4.03, "magnetic_order": "none"}, "notes_on_the_results": {"notes": ["With 2% less and more volume (steps of 0.02 in ln V), and the shape and atoms relaxed, the pressure changes by +0.43 and −0.39 GPa, which is a bulk modulus of 20.4 GPa. Each 1% of volume changes a by 0.44%, b by 0.21% and c by 0.31%, and the angles too.", "The r²SCAN+rVV10 gap changes by +31 meV when squeezed and by −26 meV when stretched, so dE/d ln V is −1.41 eV and dE/dP is 68.9 meV per GPa.", "The least direct gap changes by +30 meV when squeezed and by −25 meV when stretched, so its dE/d ln V is −1.36 eV and its dE/dP is 66.5 meV per GPa."]}, "run_times": {"this_property": ["r²SCAN+rVV10 relaxation in a fixed cell, 9 runs (52 atoms, 96 k-points): from 25 s (5 steps) to 2.1 min (8 steps) on 16 vCPUs, summing to 8.4 min.", "r²SCAN+rVV10 single point with band energies, 3 runs (52 atoms, 30 k-points, bands at 39 k-points): 11 to 25 s each on 16 vCPUs, summing to 59 s.", "Together these used 2.5 vCPU-hours."]}}